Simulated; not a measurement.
{"material": "Fm-3m HfN(100) on P2₁/c MoO₂(10-1)", "family": "joints between two conductors", "design": {"substrate": "MoO2", "film": "HfN", "fit": 1}, "method": "One abrupt interface between two stoichiometric slabs in vacuum, at 0 K, with the film strained to the substrate. Indices are on the axes of each space group's standard setting. Each crystal was relaxed beforehand in r²SCAN+rVV10 in VASP. The learned potential PET-MAD ranked its faces and endings, and with D3 chose the arrangement, and but for magnetic metals and some other magnets set the film's thinning and inner displacements and each slab's far face, which DFT holds as they are. r²SCAN+rVV10 in our DFT code (PAW, 480 eV, dipole correction) relaxed up to 6 Å on each side of the interface, and the same atoms of each slab alone, for up to three pairs of endings. The values are those of the pair with the highest work of separation less the cost of its two cuts, which is the potential's less what the bare slabs gain in DFT.", "check_against_measurements": {"summary": "The works were compared with published values for 30 pairs. The 6 pairs of solid elements, whose values rest on estimated surface energies, were 0.27 J/m² off (root mean square), but the 24 of a metal on a carbide, nitride or boride, mostly measured as liquid drops and then raised by 28% (the median by which the solid metals' calculated surface energies exceed their liquids' measured surface tensions), were 1.3 J/m² too high on average, and their differences hardly beat predicting none (1.15 against 1.26 J/m²). The work functions of 41 faces, nearly all of elements, were 0.31 eV off, and 0.11 eV too low on average. Works between other compounds, and the distance, are unchecked. About a fifth of the library was added after this comparison: most of its magnets, ordered alloys and semimetals, every crystal of over 24 atoms, and those with Pr, Nd or a noble gas.", "properties": {"work of separation": {"bar": "missed, with an error in a change of 1.18 J/m², against a bar of 0.45 and 1.44 for predicting no change", "least_change_taken_as_resolved": "1.45 J/m²"}, "contact potential": {"bar": "missed, with an error in a change of 0.41 eV, against a bar of 0.30 and 0.82 for predicting no change", "least_change_taken_as_resolved": "0.45 eV"}}}, "warnings": ["MoO₂ is taken to have no magnetic order, and so has no spin here, whether or not r²SCAN would give it a moment.", "Nothing tests how far the two crystals would react in time, or whether this interface could be grown. Other faces, endings or oxygen contents can give very different values."], "caution": "Some of these results are doubtful; see the notes after them.", "substrate": {"formula": "MoO2", "space_group": "P2_1/c", "lattice_lengths_A": [5.534, 4.865, 5.636], "face": "(10-1)", "cells_in_the_ending": 1, "outer_planes_before_relaxing": "O₂, Mo₂ at 1.1 Å, O₂ at 2.2 Å, O₂ at 2.5 Å (the cut goes through a plane of O₃, and leaves it partly filled, with O₂)", "on_the_relaxed_bare_face": "each element's outermost atom lies at a depth of 0.0 Å for O and 1.2 Å for Mo", "bare_work_function_eV": 4.82}, "film": {"formula": "HfN", "space_group": "Fm-3m", "lattice_lengths_A": [4.514, 4.514, 4.514], "face": "(100)", "cells_in_the_ending": 1, "outer_planes_before_relaxing": "HfN, HfN at 2.3 Å", "on_the_relaxed_bare_face": "each element's outermost atom lies at a depth of 0.0 Å for N and 0.2 Å for Hf", "note": "The lattice lengths are the unstrained crystal's, and the bare levels the strained film's.", "bare_work_function_eV": 2.23}, "fit": "8 cells of HfN(100) on 3 of MoO₂(10-1), with [01-3] along [111], in 81.3 Å² and 186 atoms; the film is strained by +4.9% and −4.9% in the plane and +0.1% along its normal", "values": {"work_of_separation_J_per_m2": 2.28, "shortest_distance_across_A": 1.99, "contact_potential_eV": -2.6}, "standard_errors": {}, "definitions": {"work_of_separation_J_per_m2": "The energy to part the interface into two relaxed slabs, with the film still strained.", "shortest_distance_across_A": "The shortest distance between an atom of the substrate and one of the film.", "contact_potential_eV": "The film's work function less the substrate's, on the bare faces that join."}, "search": ["the learned potential PET-MAD, with D3's dispersion, relaxed 32 placings, and has a work of separation of 1.87 J/m² for this one", "MoO₂ ends, before relaxing and in one cell of its face, in O₂, Mo₂ at 1.1 Å, O₂ at 2.2 Å, O₂ at 2.5 Å (the cut goes through a plane of O₃, and leaves it partly filled, with O₂)", "HfN ends, before relaxing and in one cell of its face, in HfN, HfN at 2.3 Å"], "other_endings": [], "bonding": "shortest distance across 1.99 Å (Hf–O, the film's atom first); contacts within 1.17 times their covalent radii and 0.7 Å of both atoms' shortest: Hf–O 7.4 per nm² at 1.99–2.07 Å, Hf–Mo 1.2 per nm² at 3.78 Å", "structure": {"cell_A": [[4.865, 5.569, 0.0], [-9.73, 5.569, 0.0], [0.0, 0.0, 40.32]], "symbols": "O O Mo Mo O O O O Mo Mo O O O O Mo Mo O O O O Mo Mo O O O O Mo Mo O O O O Mo Mo O O O O Mo Mo O O O O Mo Mo O O O O Mo Mo O O O O Mo Mo O O O O Mo Mo O O O O Mo Mo O O O O Mo Mo O O O O Mo Mo O O O O Mo Mo O O Hf N Hf N Hf N Hf N Hf N Hf N Hf N Hf N Hf N Hf N Hf N Hf N Hf N Hf N Hf N Hf N Hf N Hf N Hf N Hf N Hf N Hf N Hf N Hf N Hf N Hf N Hf N Hf N Hf N Hf N Hf N Hf N Hf N Hf N Hf N Hf N Hf N Hf N Hf N Hf N Hf N Hf N Hf N Hf N Hf N Hf N Hf N Hf N", "substrate_atoms": 90, "positions_from_the_learned_potential_A": [[-2.36, 9.45, 7.27], [-1.86, 6.76, 7.57], [-7.28, 5.24, 8.59], [-2.36, 8.21, 8.73], [-3.52, 6.73, 9.46], [-3.56, 9.55, 9.62], [-5.94, 5.32, 9.88], [-1.0, 8.2, 10.01], [-4.85, 6.61, 10.99], [-4.91, 4.14, 11.11], [-3.9, 8.13, 11.97], [-8.65, 5.42, 12.13], [-1.38, 6.77, 12.31], [-6.33, 4.05, 12.47], [-2.47, 8.04, 13.37], [-2.39, 5.57, 13.54], [-3.4, 9.57, 14.45], [-3.5, 6.86, 14.59], [-1.04, 8.2, 14.7], [-5.84, 5.48, 14.9], [-4.85, 9.47, 15.8], [-0.01, 7.0, 15.88], [-8.78, 5.39, 16.95], [-3.87, 8.25, 17.07], [-6.23, 4.03, 17.17], [-1.49, 6.88, 17.14], [-7.38, 5.28, 18.16], [-2.36, 8.27, 18.23], [-1.85, 6.61, 19.57], [-2.32, 9.61, 19.7], [2.5, 3.88, 7.27], [-6.73, 6.76, 7.57], [2.45, 5.24, 8.59], [-7.23, 8.21, 8.73], [-8.39, 6.73, 9.46], [1.3, 3.98, 9.62], [3.79, 5.32, 9.88], [-5.86, 8.2, 10.01], [0.01, 1.04, 10.99], [-4.91, 9.7, 11.11], [0.97, 2.56, 11.97], [1.08, 5.42, 12.13], [-6.24, 6.77, 12.31], [3.4, 4.05, 12.47], [-7.34, 8.04, 13.37], [-7.26, 5.57, 13.54], [1.46, 4.0, 14.44], [-8.36, 6.85, 14.6], [-5.96, 8.19, 14.75], [3.89, 5.49, 14.93], [0.05, 3.91, 15.79], [-4.92, 7.0, 15.93], [0.96, 5.42, 16.91], [1.03, 2.74, 17.08], [3.49, 4.09, 17.23], [-6.37, 6.86, 17.4], [2.36, 5.43, 18.16], [2.41, 2.89, 18.35], [-8.0, 6.72, 19.5], [2.74, 4.31, 19.72], [-2.36, 3.88, 7.27], [-1.86, 1.2, 7.57], [-2.42, 5.24, 8.59], [-2.36, 2.65, 8.73], [1.34, 6.73, 9.46], [-3.56, 3.98, 9.62], [-1.08, 5.32, 9.88], [-1.0, 2.63, 10.01], [0.01, 6.61, 10.99], [-0.04, 4.14, 11.11], [-3.9, 2.56, 11.97], [-3.78, 5.42, 12.13], [-1.38, 1.2, 12.31], [-1.46, 4.05, 12.47], [-2.47, 2.47, 13.37], [2.47, 5.57, 13.54], [-3.39, 4.0, 14.42], [1.4, 6.85, 14.59], [-1.08, 2.62, 14.77], [-0.94, 5.47, 14.87], [-4.82, 3.91, 15.76], [-0.03, 1.44, 15.94], [-3.93, 5.46, 16.88], [-3.87, 2.73, 17.05], [-1.35, 4.14, 17.26], [-1.44, 1.4, 17.45], [-2.52, 5.38, 18.16], [-2.51, 2.94, 18.35], [1.81, 6.92, 19.5], [-3.72, 4.44, 19.49], [-4.54, 9.71, 32.87], [-5.45, 7.62, 33.05], [-5.46, 7.62, 30.7], [-4.54, 9.71, 30.73], [-4.54, 9.71, 28.46], [-5.46, 7.62, 28.46], [-5.45, 7.62, 26.21], [-4.54, 9.71, 26.23], [-4.53, 9.74, 23.97], [-5.45, 7.62, 23.93], [-5.46, 7.62, 21.83], [-4.55, 9.72, 21.73], [-0.89, 1.36, 32.87], [3.06, 4.84, 33.05], [3.06, 4.84, 30.7], [-0.89, 1.36, 30.73], [-0.9, 1.36, 28.46], [3.06, 4.84, 28.46], [3.06, 4.84, 26.2], [-0.9, 1.36, 26.22], [-0.9, 1.34, 23.94], [3.05, 4.83, 23.92], [3.06, 4.81, 21.7], [-0.86, 1.35, 21.69], [2.15, 2.75, 32.87], [-8.49, 6.23, 33.05], [-8.5, 6.23, 30.7], [2.15, 2.75, 30.73], [2.15, 2.75, 28.46], [-8.5, 6.23, 28.46], [-8.5, 6.22, 26.21], [2.15, 2.75, 26.25], [2.13, 2.73, 24.01], [-8.49, 6.23, 23.88], [-8.44, 6.28, 21.48], [2.14, 2.73, 21.83], [-0.28, 8.32, 32.87], [-1.19, 6.23, 33.05], [-1.2, 6.23, 30.7], [-0.28, 8.32, 30.73], [-0.29, 8.32, 28.46], [-1.2, 6.23, 28.46], [-1.2, 6.23, 26.2], [-0.28, 8.31, 26.21], [-0.27, 8.31, 23.93], [-1.21, 6.23, 23.86], [-1.25, 6.24, 21.53], [-0.27, 8.31, 21.71], [-2.11, 4.14, 32.87], [-3.02, 2.05, 33.05], [-3.02, 2.05, 30.7], [-2.11, 4.14, 30.73], [-2.11, 4.14, 28.46], [-3.02, 2.05, 28.46], [-3.03, 2.05, 26.2], [-2.11, 4.14, 26.22], [-2.14, 4.12, 23.95], [-3.02, 2.04, 23.85], [-3.02, 1.99, 21.45], [-2.09, 4.14, 21.76], [0.93, 5.53, 32.87], [0.02, 3.45, 33.05], [0.02, 3.44, 30.7], [0.93, 5.53, 30.73], [0.93, 5.53, 28.46], [0.02, 3.44, 28.46], [0.01, 3.44, 26.2], [0.93, 5.53, 26.23], [0.92, 5.55, 23.96], [0.0, 3.44, 23.89], [0.02, 3.45, 21.77], [0.87, 5.5, 21.75], [-6.36, 5.53, 32.87], [-2.41, 9.01, 33.05], [-2.41, 9.01, 30.7], [-6.37, 5.53, 30.73], [-6.37, 5.53, 28.46], [-2.42, 9.01, 28.46], [-2.41, 9.01, 26.2], [-6.37, 5.53, 26.23], [-6.37, 5.51, 23.97], [-2.41, 9.01, 23.9], [-2.43, 9.03, 21.68], [-6.3, 5.57, 21.78], [-3.32, 6.92, 32.87], [-4.23, 4.84, 33.05], [-4.24, 4.84, 30.7], [-3.32, 6.92, 30.73], [-3.33, 6.92, 28.46], [-4.24, 4.84, 28.46], [-4.24, 4.83, 26.21], [-3.32, 6.92, 26.24], [-3.31, 6.91, 23.98], [-4.24, 4.83, 23.87], [-4.21, 4.8, 21.44], [-3.39, 6.92, 21.78]], "relaxed_positions_A": [[-2.36, 9.45, 7.27], [-1.86, 6.76, 7.57], [-7.28, 5.24, 8.59], [-2.36, 8.21, 8.73], [-3.52, 6.73, 9.46], [-3.56, 9.55, 9.62], [-5.94, 5.32, 9.88], [-1.0, 8.2, 10.01], [-4.85, 6.61, 10.99], [-4.91, 4.14, 11.11], [-3.9, 8.13, 11.97], [-8.65, 5.42, 12.13], [-1.38, 6.77, 12.31], [-6.33, 4.05, 12.47], [-2.47, 8.04, 13.37], [-2.39, 5.57, 13.54], [-3.39, 9.57, 14.46], [-3.48, 6.86, 14.58], [-1.08, 8.21, 14.73], [-5.83, 5.5, 14.89], [-4.84, 9.48, 15.86], [-0.02, 7.03, 15.87], [-8.79, 5.48, 16.95], [-3.83, 8.23, 17.12], [-6.32, 4.06, 17.26], [-1.43, 6.82, 17.23], [-7.36, 5.57, 18.2], [-2.38, 8.17, 18.3], [-1.91, 6.61, 19.61], [-2.47, 9.69, 19.61], [2.5, 3.88, 7.27], [-6.73, 6.76, 7.57], [2.45, 5.24, 8.59], [-7.23, 8.21, 8.73], [-8.39, 6.73, 9.46], [1.3, 3.98, 9.62], [3.79, 5.32, 9.88], [-5.86, 8.2, 10.01], [0.01, 1.04, 10.99], [-4.91, 9.7, 11.11], [0.97, 2.56, 11.97], [1.08, 5.42, 12.13], [-6.24, 6.77, 12.31], [3.4, 4.05, 12.47], [-7.34, 8.04, 13.37], [-7.26, 5.57, 13.54], [1.46, 3.99, 14.44], [-8.37, 6.86, 14.59], [-5.93, 8.22, 14.75], [3.88, 5.47, 14.95], [0.03, 3.89, 15.81], [-4.86, 7.02, 15.89], [0.96, 5.44, 16.93], [1.03, 2.68, 17.08], [3.5, 4.01, 17.36], [-6.27, 6.87, 17.27], [2.35, 5.47, 18.12], [2.44, 2.56, 18.36], [-8.53, 6.68, 19.51], [2.46, 4.23, 19.62], [-2.36, 3.88, 7.27], [-1.86, 1.2, 7.57], [-2.42, 5.24, 8.59], [-2.36, 2.65, 8.73], [1.34, 6.73, 9.46], [-3.56, 3.98, 9.62], [-1.08, 5.32, 9.88], [-1.0, 2.63, 10.01], [0.01, 6.61, 10.99], [-0.04, 4.14, 11.11], [-3.9, 2.56, 11.97], [-3.78, 5.42, 12.13], [-1.38, 1.2, 12.31], [-1.46, 4.05, 12.47], [-2.47, 2.47, 13.37], [2.47, 5.57, 13.54], [-3.41, 4.0, 14.44], [1.38, 6.84, 14.58], [-1.09, 2.62, 14.76], [-0.94, 5.47, 14.89], [-4.88, 3.94, 15.81], [-0.02, 1.44, 15.93], [-3.94, 5.44, 16.86], [-3.86, 2.75, 17.03], [-1.41, 4.07, 17.22], [-1.4, 1.38, 17.49], [-2.49, 5.37, 18.17], [-2.54, 2.89, 18.33], [1.91, 6.91, 19.56], [-3.81, 4.32, 19.45], [-4.71, 9.58, 32.83], [-5.62, 7.5, 33.01], [-5.63, 7.5, 30.67], [-4.71, 9.58, 30.69], [-4.71, 9.58, 28.42], [-5.63, 7.5, 28.42], [-5.63, 7.5, 26.14], [-4.71, 9.58, 26.21], [-4.69, 9.61, 23.94], [-5.62, 7.5, 23.83], [-5.62, 7.48, 21.69], [-4.72, 9.6, 21.68], [-1.06, 1.23, 32.83], [2.89, 4.71, 33.01], [2.89, 4.71, 30.67], [-1.06, 1.23, 30.69], [-1.06, 1.23, 28.42], [2.89, 4.71, 28.42], [2.9, 4.72, 26.14], [-1.06, 1.24, 26.22], [-1.06, 1.21, 23.95], [2.88, 4.7, 23.84], [2.88, 4.68, 21.6], [-1.03, 1.23, 21.72], [1.98, 2.62, 32.83], [-8.66, 6.11, 33.01], [-8.67, 6.1, 30.67], [1.98, 2.62, 30.69], [1.98, 2.62, 28.42], [-8.67, 6.1, 28.42], [-8.67, 6.09, 26.16], [1.97, 2.62, 26.23], [1.98, 2.6, 23.97], [-8.66, 6.11, 23.84], [-8.67, 6.15, 21.42], [1.96, 2.62, 21.79], [-0.45, 8.19, 32.83], [-1.36, 6.11, 33.01], [-1.37, 6.1, 30.67], [-0.45, 8.19, 30.69], [-0.46, 8.19, 28.42], [-1.37, 6.1, 28.42], [-1.37, 6.12, 26.14], [-0.46, 8.2, 26.2], [-0.45, 8.21, 23.92], [-1.38, 6.1, 23.82], [-1.39, 6.12, 21.55], [-0.44, 8.21, 21.67], [-2.28, 4.02, 32.83], [-3.19, 1.93, 33.01], [-3.19, 1.93, 30.67], [-2.28, 4.02, 30.69], [-2.28, 4.02, 28.42], [-3.19, 1.93, 28.42], [-3.2, 1.92, 26.14], [-2.28, 4.02, 26.21], [-2.32, 4.0, 23.94], [-3.19, 1.92, 23.82], [-3.19, 1.87, 21.53], [-2.26, 4.01, 21.73], [0.76, 5.41, 32.83], [-0.15, 3.32, 33.01], [-0.15, 3.32, 30.67], [0.76, 5.41, 30.69], [0.76, 5.41, 28.42], [-0.15, 3.32, 28.42], [-0.15, 3.32, 26.13], [0.75, 5.4, 26.21], [0.75, 5.44, 23.95], [-0.16, 3.33, 23.85], [-0.15, 3.33, 21.76], [0.71, 5.39, 21.72], [-6.53, 5.41, 32.83], [-2.58, 8.89, 33.01], [-2.58, 8.89, 30.67], [-6.54, 5.41, 30.69], [-6.54, 5.41, 28.42], [-2.59, 8.89, 28.42], [-2.58, 8.89, 26.13], [-6.54, 5.41, 26.21], [-6.53, 5.39, 23.92], [-2.59, 8.88, 23.8], [-2.59, 8.93, 21.52], [-6.49, 5.45, 21.74], [-3.49, 6.8, 32.83], [-4.4, 4.71, 33.01], [-4.41, 4.71, 30.67], [-3.49, 6.8, 30.69], [-3.5, 6.8, 28.42], [-4.41, 4.71, 28.42], [-4.41, 4.7, 26.16], [-3.5, 6.79, 26.21], [-3.5, 6.79, 23.93], [-4.41, 4.72, 23.84], [-4.36, 4.68, 21.33], [-3.55, 6.78, 21.73]], "largest_force_eV_per_A": 0.07}, "notes_on_the_results": {"warnings": ["The joined cell has rearranged, moving an atom of O in MoO₂ by 1.5 Å, and another search could end elsewhere.", "Alone, the slab of MoO₂ has rearranged, moving an atom of O by 1.2 Å, much as in the joined cell. Its bare levels are that slab's, and the work is measured against it."]}, "run_times": ["structure search with the learned potential PET-MAD and D3 (186 atoms): 345 s on 16 vCPUs (AMD EPYC).", "r²SCAN+rVV10 relaxation of a slab in our DFT code, 3 runs (90 to 186 atoms): 137 to 1,536 s each on 16 vCPUs (AMD EPYC, Intel Xeon).", "r²SCAN+rVV10 single point of a slab in our DFT code (186 atoms): 367 s on 60 vCPUs (AMD EPYC).", "r²SCAN+rVV10 single point of a slab in our DFT code, 2 runs (90 to 96 atoms): 115 to 241 s each on 16 vCPUs (AMD EPYC, Intel Xeon)."]}